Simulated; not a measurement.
{"formula": "Zr3TaV8", "space_group": "R3m", "property": "plasma frequency and Fermi velocity", "method": {"name": "r²SCAN", "program": "The DFT code and BoltzTraP2 26.3.1", "known_error": "In our tests on 28 metals, its plasma frequencies missed the measured ones by 13% in the median and were mostly too high, most of all in the magnets Fe and FeSn, at 1.7 and 2.6 times the measured."}, "notes": ["BoltzTraP2 interpolated the bands from 826 irreducible k-points. The sums over the Fermi surface are at 300 K, without spin–orbit coupling. The plasma frequency is Drude's, unscreened. All electrons are taken to have one mean free path λ, which isn't calculated. Correlations that make electrons heavier are left out.", "These are the figures of the magnetic order that is given, and can change much with that order.", "The remaining notes are on the crystal's structure and ground state.", "r²SCAN can give a metal moments that are too large, or that the real one lacks, and can choose the wrong order."], "caution": "The crystal's structure or ground state is in some doubt; see the notes after the results.", "structure": {"cell": {"a": 5.177, "c": 25.469}, "sites": [["Zr", "3a", 0, 0, 0], ["Zr", "3a", 0, 0, 0.1253], ["Zr", "3a", 0, 0, 0.5034], ["Ta", "3a", 0, 0, 0.6263], ["V", "3a", 0, 0, 0.3137], ["V", "3a", 0, 0, 0.8144], ["V", "9b", 0.1649, 0.8351, 0.9], ["V", "9b", 0.1693, 0.8307, 0.3938]], "relaxed_in": "r²SCAN", "starting_structure": "a calculated one from the Alexandria database"}, "values": {"plasma_frequency_eV": 2.53, "rms_fermi_velocity_1e5_m_per_s": 1.6, "resistivity_times_mean_free_path_1e-16_ohm_m2": 13.9, "lowest_plasma_frequency_eV": 2.05, "highest_plasma_frequency_eV": 2.73, "resistivity_times_mean_free_path_along_best_axis_1e-16_ohm_m2": 12.4, "resistivity_times_mean_free_path_along_worst_axis_1e-16_ohm_m2": 18.7, "spin_polarisation_of_current_percent": 38}, "ground_state": {"method": "r²SCAN", "program": "dft", "energy_above_hull_meV_per_atom": 73, "magnetic_order": "ferrimagnetic", "kind_of_order_is_decided_in_this_method": false}, "notes_on_the_results": {"notes": ["The plasma frequency is 2.73 eV in the ab plane and 2.05 along c, with a root mean square of 2.53.", "The resistivity times λ is 12.4 × 10⁻¹⁶ Ω m² in the ab plane and 18.7 along c, with a harmonic mean of 13.9.", "The mean plasma frequency is 2.10 eV for the majority spin and 1.41 eV for the minority spin, which add in squares. In these sums the two spins have 0.73 and 0.84 states per eV and atom, with root-mean-square velocities of 1.95 and 1.22 × 10⁵ m/s. With one relaxation time, the current's spin polarisation is 38%, in favour of the majority spin.", "The remaining notes are on the crystal's structure and ground state.", "The magnetic order is undecided, since the lowest states are too close to rank with confidence."]}, "run_times": {"this_property": ["r²SCAN single point with band energies, 8 runs (12 atoms, 512 k-points, spin-polarised): from 32 s (bands at 48 k-points) to 1.8 min (bands at 320 k-points) on 16 vCPUs (AMD EPYC), summing to 9.7 min.", "BoltzTraP2, band interpolation and Boltzmann transport, 4 runs (12 atoms, 26 bands): from 6 s (48 irreducible k-points) to 14 s (826 irreducible k-points) on 4 vCPUs (AMD EPYC), summing to 34 s.", "Together these used 2.6 vCPU-hours."]}}